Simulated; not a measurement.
{"formula": "Cs2NaBiCl6", "space_group": "Fm-3m", "property": "the gap and the moments in a hybrid functional", "method": {"name": "a hybrid functional, starting from the crystal as relaxed in r²SCAN+rVV10", "program": "dft", "settings": {"hybrid": "B3LYP"}, "run_in": "B3LYP", "as_run": ["The DFT code calculated the crystal as relaxed in r²SCAN+rVV10, with no atom moved, in B3LYP, which has 20% exact exchange at every range, with parameters fitted to molecules."], "in_general": "Bands and any moments are made self-consistent in the hybrid from the ground state's magnetic order, with atoms held and without spin–orbit coupling. The less a crystal screens, the more exact exchange it needs. In our tests against 125 nonmagnetic solids' measured gaps, HSE06 was mostly nearer where PBE0 gave under 5 eV, which averaged 0.5 too wide. PBE0 was nearer above. Beyond 6.5 eV both fell short. The DFT code gives the levels and the moments, and our own scripts find the band edges among them.", "caveats": ["Spin–orbit coupling, which is left out, may narrow this gap. In our tests on 266 insulators with bismuth, pooled over methods from PBE and r²SCAN to hybrids and G₀W₀, it took 0.45 eV off the gap in the median, and up to 1.7."]}, "notes": ["The DFT code calculated the crystal as relaxed in r²SCAN+rVV10, with no atom moved, in B3LYP, which has 20% exact exchange at every range, with parameters fitted to molecules."], "structure": {"cell": {"a": 10.767}, "sites": [["Cs", "8c", 0.25, 0.25, 0.25], ["Na", "4a", 0, 0, 0], ["Bi", "4b", 0.5, 0.5, 0.5], ["Cl", "24e", 0.2502, 0, 0]], "relaxed_in": "r²SCAN+rVV10", "starting_structure": "a measured one from the Crystallography Open Database"}, "values": {"band_gap_by_B3LYP_in_eV": 5.08}, "notes_on_the_results": {"notes": ["Band gap (B3LYP): 5.08 eV, indirect, from W to L. The least direct gap is 5.26 eV, at L. Spin–orbit coupling, which is left out, may narrow this gap. In our tests on 266 insulators with bismuth, pooled over methods from PBE and r²SCAN to hybrids and G₀W₀, it took 0.45 eV off the gap in the median, and up to 1.7. r²SCAN+rVV10's own gap is 4.18 eV, and its least direct gap is 4.35 eV."]}, "run_times": {"this_calculation": ["B3LYP single point with band energies (10 atoms, 16 k-points, bands at 2 k-points): 10 s on 16 vCPUs (AMD EPYC)."]}}